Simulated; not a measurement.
{"formula": "Pu(HF2)F3", "space_group": "C2/c", "property": "relaxed structure and formation energy", "method": {"name": "r²SCAN+rVV10", "program": "dft", "known_error": "On compounds of Pa to Cm in our tests, with or without rVV10, it missed over 50 measured formation enthalpies by 0.07 to 0.08 eV per atom and 147 volumes by 2.2% on average."}, "notes": ["DFT took every step of the relaxation. No distortion of lower symmetry was looked for, except any that an order of spins or orbitals brings, so the crystal may be unstable against one.", "The values with spin–orbit coupling rest on a further run, with no atom moved and the spins started along c. All the others leave it out. With Pa to Cm we haven't tested the coupling's effect on the formation energy against measurement, and it can differ much between functionals and between programs.", "The hull is built from a list of measured and predicted phases of these elements, in the same method. Most of those were relaxed by a learned potential and then loosely by DFT, which in a few left the potential's cell as it was.", "In our tests the cohesive energies of Th to Cm missed by up to 1 eV per atom.", "The density takes Pu's mass number as 244.", "A label such as F1 counts that element's sites, in the structure's order.", "The formation energy is relative to distorted δ-Pu (not its usual form, antiferromagnetic in r²SCAN+rVV10, unlike the real metal), H₂ molecules and F₂ molecules.", "Our list of phases has no other structure of this formula, so none was compared.", "A partly filled 5f shell has several states in r²SCAN, and a calculation can end in one that is up to 0.1 eV per atom above the lowest, with another gap and another ranking of the magnetic orders.", "The moments on plutonium are the spins alone, without the orbital moment, which opposes the spin and is usually as large or larger. The real moments on plutonium, and their order, may be quite different, or they may vanish.", "Plutonium has no stable isotope, so this crystal is radioactive.", "r²SCAN+rVV10 can choose the wrong magnetic order, or give one to a crystal that really has none."], "caution": "Some of these results are doubtful; see the notes after them.", "values": {"formation_energy_eV_per_atom": -3.125, "energy_above_hull_meV_per_atom": 145, "cohesive_energy_eV_per_atom": 4.62, "band_gap_eV": 1.48, "gap_is_direct": false, "least_direct_gap_eV": 1.5, "density_g_per_cm3": 5.83, "volume_Å3_per_atom": 13.84, "magnetic_order": "antiferromagnetic", "kind_of_order_is_decided_in_this_method": true, "net_moment_μB_per_formula_unit": 0.0, "formation_energy_with_spin_orbit_eV_per_atom": -3.147, "band_gap_with_spin_orbit_eV": 1.45, "dimensions_of_bonding": 2, "is_polar": false, "nearest_neighbours_Å": {"H–F": 1.13, "Pu–F": 2.04}, "neighbours": {"Pu": "6 F (2 at 2.04, 2 at 2.23 and 2 at 2.24 Å) [PuF₆ octahedron, angles 81 to 99°]", "H": "2 F at 1.13 Å (173° apart)", "F1": "2 Pu at 2.24 Å (176° apart)", "F2": "1 H at 1.13 Å and 1 Pu at 2.23 Å", "F3": "1 Pu at 2.04 Å"}, "lowest_mixture_of_other_formulas": [{"formula": "PuF4", "space_group": "C2/c", "share_of_atoms": 0.714, "formation_energy_eV_per_atom": -3.907, "structure_is_from": "the Materials Project"}, {"formula": "HF", "space_group": "Cmc2_1", "share_of_atoms": 0.286, "formation_energy_eV_per_atom": -1.678, "structure_is_from": "our own calculations"}], "energy_above_that_mixture_meV_per_atom": 145, "lower_form_from_a_second_start": {"space_group": "C2/m", "cell": {"a": 6.966, "b": 5.664, "c": 4.466, "beta": 120.53}, "sites": [["Pu", "2a", 0, 0, 0], ["H", "2d", 0, 0.5, 0.5], ["F", "2c", 0, 0, 0.5], ["F", "4e", 0.25, 0.25, 0], ["F", "4i", 0.3495, 0, 0.5332]]}}, "structure": {"cell": {"a": 7.234, "b": 6.722, "c": 8.554, "beta": 111.32}, "sites": [["Pu", "4c", 0.25, 0.25, 0], ["H", "4e", 0, 0.1626, 0.25], ["F", "4e", 0, 0.7617, 0.25], ["F", "8f", 0.0851, 0.1522, 0.1623], ["F", "8f", 0.1856, 0.4552, 0.5068]], "relaxed_in": "r²SCAN+rVV10", "before_relaxation": {"source": "a calculated one from the Alexandria database", "space_group": "C2/c", "cell": {"a": 7.902, "b": 7.877, "c": 8.154, "beta": 112.2}, "sites": [["Pu", "4c", 0.25, 0.25, 0], ["H", "4e", 0, 0.2004, 0.25], ["F", "4e", 0, 0.781, 0.25], ["F", "8f", 0.0782, 0.1957, 0.1575], ["F", "8f", 0.1987, 0.4968, 0.4991]]}}, "notes_on_the_results": {"notes": ["Through its 6 F, Pu shares corners with 2 Pu (Pu–F–Pu 176°).", "The strongest bonds, judged by their lengths, form layers, and the shortest contact between those is H–F at 2.59 Å. Between atoms other than H it is F–F at 2.71 Å.", "Started from a learned potential's guess instead, DFT relaxes the crystal into another form, with space group C2/m and 10.84 Å³ per atom, which is 80 meV per atom lower, and which the energy above the hull doesn't count. That form is antiferromagnetic, with moments of up to 3.57 μB within atomic spheres.", "Neighbours in that form: Pu has 8 F (2 at 2.23, 4 at 2.24 and 2 at 2.39 Å). H has 2 F at 1.13 Å (180° apart). F1 has 2 Pu at 2.23 Å (180° apart). F2 has 2 Pu at 2.24 Å (180° apart). F3 has 1 H at 1.13 Å and 1 Pu at 2.39 Å.", "The other values and the later notes are of the crystal, and not of that form.", "The band gap is indirect, from Γ to the zone-boundary point k = (0.5, 0.5, 0). The least direct gap lies at the zone-boundary point k = (0, 0, 0.5). r²SCAN puts the filled 5f levels of plutonium too high and the empty ones too low, so the real gap may be much wider than r²SCAN's, as it was by 1.5 to 2 eV in our tests of three dioxides. Here k is in the reciprocal axes of the conventional cell."]}, "run_times": {"relaxation_and_ground_state": ["The learned potential PET-OMat, first guess at the structure, which DFT may not use (14 atoms): 7 s on 4 vCPUs (AMD EPYC).", "r²SCAN+rVV10 single point, 13 runs (14 atoms, spin-polarised): from 35 s (4×4×4 k-mesh, light settings) to 4.7 min (45 k-points) on 4 vCPUs (Intel Xeon), summing to 20 min.", "r²SCAN+rVV10 single point, 21 runs (spin-polarised, light settings): from 12 s (28 atoms, 24 k-points) to 2.5 min (28 atoms, 50 k-points) on 16 vCPUs (Intel Xeon), summing to 17 min.", "r²SCAN+rVV10 relaxation, unconverged (14 atoms, 45 k-points, spin-polarised, 30 steps): 8.5 min on 16 vCPUs (Intel Xeon).", "r²SCAN+rVV10 relaxation, 10 runs (14 atoms, spin-polarised): from 27 s (75 k-points, 2 steps) to 4.2 min (48 k-points, 16 steps) on 16 vCPUs (Intel Xeon), summing to 20 min.", "r²SCAN+rVV10 single point with band energies, 3 runs (14 atoms, spin-polarised): from 30 s (30 k-points, bands at 18 k-points) to 2.1 min (243 k-points, bands at 190 k-points) on 16 vCPUs (Intel Xeon), summing to 4.5 min.", "r²SCAN+rVV10+SOC single point with band energies (14 atoms, 30 k-points, bands at 18 k-points): 88 s on 16 vCPUs (Intel Xeon).", "Together these used 15 vCPU-hours."]}}